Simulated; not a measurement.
{"formula": "TlCuF5", "space_group": "C2/c", "property": "effective masses", "method": {"name": "r²SCAN without spin–orbit coupling or phonons, as the bare bands' conductivity masses, averaged over each edge's carriers at 300 K", "program": "The DFT code and BoltzTraP2 26.3.1"}, "notes": ["A carrier's mass is the harmonic mean over directions.", "The distance to the next band is the least at one k-point, among the states within 0.1 eV of the edge.", "The masses are averaged over magnetic domains.", "The moments are held in their order, which a real crystal may have lost at 300 K. Another order, even of nearly the same energy, can halve or double a heavy mass.", "The remaining notes are on the crystal's structure and ground state.", "r²SCAN can choose the wrong magnetic order, or give one to a crystal that really has none."], "caution": "Some of these results are doubtful; see the notes after them.", "values": {"electron_mass_mₑ": 9.9, "electron_masses_by_direction_mₑ": {"at 5° from c": 5.2, "along b": 14, "at 5° from the normal to the bc plane": 27}, "electron_density_of_states_mass_mₑ": 14, "effective_density_of_conduction_states_at_300_K_per_cm3": 1.2e+21, "distance_to_the_next_conduction_band_of_its_spin_eV": 0.0, "hole_mass_mₑ": 5.1, "hole_masses_by_direction_mₑ": {"normal to the bc plane": 2.5, "along c": 6.9, "along b": 24}, "hole_density_of_states_mass_mₑ": 9.5, "effective_density_of_valence_states_at_300_K_per_cm3": 7.4e+20, "distance_to_the_next_valence_band_of_its_spin_eV": 0.01}, "structure": {"cell": {"a": 9.129, "b": 6.419, "c": 7.551, "beta": 114.13}, "sites": [["Tl", "4e", 0, 0.4464, 0.25], ["Cu", "4a", 0, 0, 0], ["F", "4e", 0, 0.0712, 0.25], ["F", "8f", 0.0155, 0.2924, 0.9712], ["F", "8f", 0.2566, 0.044, 0.6328]], "relaxed_in": "r²SCAN", "starting_structure": "a calculated one from the Alexandria database"}, "ground_state": {"method": "r²SCAN", "program": "dft", "energy_above_hull_meV_per_atom": 35, "magnetic_order": "antiferromagnetic"}, "notes_on_the_results": {"notes": ["HSE06 puts a band edge in another valley, so the masses may differ from these.", "The gap of these bands, 1.16 eV, is well under HSE06's, 3.25, but HSE06 can overstate the gaps of such compounds, so either may be the nearer.", "The magnetic cell is twice as large as the crystal's primitive cell. That folds the bands, so the next band can be the same one, brought from another wavevector.", "The remaining notes are on the crystal's structure and ground state.", "Without a U, the gap in r²SCAN of a compound with moments on an open d shell can be several times too narrow."], "on_the_method": {"known_error": "We have no test on magnets or on bands as narrow as its electrons' and holes', whose masses depend strongly on the functional, and whose real carriers often hop as small polarons."}}, "run_times": {"this_property": ["r²SCAN single point with band energies, 6 runs (28 atoms, 120 k-points, spin-polarised): from 22 s (bands at 2 k-points) to 3.6 min (bands at 320 k-points) on 16 vCPUs (Intel Xeon), summing to 12 min.", "BoltzTraP2, band interpolation and Boltzmann transport (28 atoms, 10 bands, 613 irreducible k-points): 7 s on 4 vCPUs (Intel Xeon).", "Together these used 3.3 vCPU-hours."]}}